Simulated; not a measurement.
{"formula": "BaSrAgSn", "space_group": "F-43m", "property": "optical response and colour of a metal", "method": {"name": "r²SCAN", "program": "dft", "known_error": "In our tests on 21 metals, its reflectance near 633 nm missed the measured one by 4 percentage points in the median, but by 19 to 28 in copper, TiN and AuAl₂, and in an earlier test by 38 in VN."}, "notes": ["The spectrum is that of independent particles, without local fields or spin–orbit coupling. The free electrons' damping isn't calculated, but taken as 0.1 eV. The transitions between bands are smeared by 0.1 eV, and their lifetimes, which would smooth peaks and dips, are left out.", "A reflectance is a flat surface's at normal incidence, and the colour is that of its mirror reflection in daylight. They and ε are means over polarisations. The film is free-standing and has that mean ε, and the sunlight is AM1.5G. The sphere is far smaller than the wavelength, and a value for a range is a mean over photon energy. The dip is the lowest clear local minimum from 390 to 750 nm, and its place is only rough.", "r²SCAN puts the filled d bands of Ag too high, so any transitions from them begin too low, in a true metal by some tenths of an eV.", "The lowest plasmon is taken as the first energy at which ε₁ rises through zero with an ε₂ under 2, or under 5 if that zero is sharp. The strongest peak of energy loss can lie far higher. Over 8 eV ε₁ often grazes zero, so the plasmon can be many eV wide, and another zero could have counted. Its energy hasn't been tested against measurement."], "values": {"unscreened_plasma_energy_of_free_electrons_eV": 3.38, "lowest_plasmon_eV": 10.0, "interband_onset_eV": null, "reflectance_percent": {"450 nm": 60, "550 nm": 47, "633 nm": 37, "650 nm": 42}, "permittivity_at_633_nm": {"ε1": 2.9, "ε2": 9.9}, "dip_in_reflectance": {"wavelength_nm": 620, "reflectance_percent": 36}, "interband_ε2": {"0.5 eV": 25, "0.75 eV": 7.0, "1 eV": 7.5, "1.25 eV": 8.5, "1.5 eV": 14, "2 eV": 9.6, "3 eV": 7.5, "5 eV": 5.6}, "colour_CIELAB": {"L*": 74, "a*": -5, "b*": -12, "C*": 13}, "sunlight_absorbed_by_an_opaque_piece_percent": 52, "daylight_through_a_10_nm_film_percent": 28, "absorption_of_a_small_sphere_in_water_um2_per_um3": {"400 to 700 nm": 19, "700 to 1350 nm": 6.7}, "mean_interband_ε2_from_800_to_2500_nm": 10}, "structure": {"cell": {"a": 8.162}, "sites": [["Ba", "4a", 0, 0, 0], ["Sr", "4b", 0.5, 0.5, 0.5], ["Ag", "4c", 0.25, 0.25, 0.25], ["Sn", "4d", 0.75, 0.75, 0.75]], "relaxed_in": "r²SCAN", "starting_structure": "a calculated one from the Alexandria database"}, "ground_state": {"method": "r²SCAN", "program": "dft", "energy_above_hull_meV_per_atom": 108, "magnetic_order": "none"}, "notes_on_the_results": {"notes": ["The mean ε₁ first rises through zero at 0.94 eV, but with an ε₂ of 8.9 that is too damped to count as a plasmon. The lowest zero that is sharp, or has little loss, is the plasmon at 10.00 eV.", "Up to 8 eV, the mean ε₂ of the transitions between bands has local peaks of 31 at 0.4 eV, 22 at 1.7 eV, 19 at 2.4 eV and 6.2 at 4.9 eV. It is already over 1 at 0.3 eV, the lowest energy that is looked at, so no onset is given. A clear window, in which it stays under 1 just above the plasmon, is looked for only where the plasmon lies under 5 eV.", "Between 0.5 and 5 eV, a small sphere of it in water absorbs with its most prominent peak at 3.63 eV, where its cross-section for each volume is 85 μm² per μm³ and ε is −2.2 + 4.1i. The sphere's plasmon needs ε₁ near −3.5 and a small ε₂."]}, "run_times": {"this_property": ["r²SCAN single point with independent-particle optics (4 atoms, 432 k-points, 74 bands, k·p interpolation between the k-points): 18 s on 4 vCPUs (AMD EPYC)."]}}